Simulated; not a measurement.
{"formula": "BaGeV2O8", "space_group": "P-3", "property": "spin–orbit splittings at the band edges", "method": {"name": "r²SCAN with spin–orbit coupling", "program": "dft", "known_error": "In our tests on 11 semiconductors with no atom heavier than tellurium, r²SCAN's split-off energies were typically 5% under the measured ones (in Carrier and Wei, arXiv:cond-mat/0403409), while its gaps are usually too narrow, and its spin splittings have had only one test against measurement (Sakano et al., arXiv:1205.3005)."}, "notes": ["The bands, and so the gap, were made self-consistent with spin–orbit coupling, with no atom moved.", "The crystal has an inversion, which with time reversal keeps every level twofold, so no band's spins are split.", "Coordinates of k are in the reciprocal axes of the conventional cell.", "The remaining notes are on the crystal's structure and ground state.", "In our tests on thirteen oxides of pentavalent V, the gap in r²SCAN was from 13% narrower than the measured one to 30% wider, and more often wider."], "structure": {"cell": {"a": 5.218, "c": 7.249}, "sites": [["Ba", "1a", 0, 0, 0], ["Ge", "1b", 0, 0, 0.5], ["V", "2d", "1/3", "2/3", 0.2788], ["O", "2d", "1/3", "2/3", 0.0511], ["O", "6g", 0.0682, 0.3138, 0.3438]], "relaxed_in": "r²SCAN", "starting_structure": "a calculated one from the Alexandria database"}, "values": {"r²SCAN_gap_without_the_coupling_eV": 3.62, "r²SCAN_gap_with_the_coupling_eV": 3.62, "valence_top_at": "M", "conduction_bottom_at": "near k = (0.67, −0.33, 0.25)", "valence_spin_splitting_meV": 0, "valence_spin_splitting_coefficient_α_eV_Å": 0, "conduction_spin_splitting_meV": 0, "conduction_spin_splitting_coefficient_α_eV_Å": 0}, "ground_state": {"method": "r²SCAN", "program": "dft", "energy_above_hull_meV_per_atom": 0, "magnetic_order": "none"}, "notes_on_the_results": {"notes": ["Without the coupling, neither edge is a threefold level that lies clear of the other bands, so no split-off energy is given."]}, "run_times": {"this_property": ["r²SCAN+SOC single point with band energies (12 atoms, 72 k-points, with a search for the band edges over many further k-points): 10 s on 16 vCPUs (AMD EPYC)."]}}